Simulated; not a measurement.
{"formula": "AlCrRhO6", "space_group": "P4_2nm", "property": "magnetic moments under pressure", "method": {"name": "r²SCAN, from cells of slightly less and more volume with the shape and atoms relaxed, at 0 K", "program": "dft", "known_error": "In our tests of r²SCAN on three strongly magnetic metals, the net moment's fall with pressure was within 12% of the measured one in two of them, but three times too small in YFe₂, and in 29 crystals whose d ln m/d ln V was 1 or more, another meta-GGA found no magnetic order in half, and typically differed by a factor of two in the rest."}, "notes": ["The remaining notes are on the crystal's structure and ground state.", "Without a U, r²SCAN can turn an insulating oxide or halide with moments into a metal.", "r²SCAN can give a metal moments that are too large, or that the real one lacks, and can choose the wrong order."], "caution": "The crystal's structure or ground state is in some doubt; see the notes after the results.", "structure": {"cell": {"a": 4.432, "c": 8.77}, "sites": [["Al", "2a", 0, 0, 0], ["Cr", "2a", 0, 0, 0.3314], ["Rh", "2a", 0, 0, 0.6676], ["O", "4c", 0.19, 0.19, 0.1665], ["O", "4c", 0.1994, 0.1994, 0.8393], ["O", "4c", 0.1976, 0.1976, 0.4933]], "relaxed_in": "r²SCAN", "starting_structure": "a calculated one from the Alexandria database"}, "values": {"log_moment_slope_with_log_volume": 1.36, "hydrostatic_bulk_modulus_GPa": 238}, "ground_state": {"method": "r²SCAN", "program": "dft", "energy_above_hull_meV_per_atom": 71, "magnetic_order": "ferrimagnetic"}, "notes_on_the_results": {"notes": ["With 2% less and more volume (steps of 0.02 in ln V), and the shape and atoms relaxed, in the same magnetic order, the pressure changes by +5.00 and −4.54 GPa, which is a bulk modulus of 238 GPa. Each 1% of volume changes a by 0.38% and c by 0.24%.", "The integral of the spin density's size, which is 0.42 μB per atom, changes by −2.72% when squeezed and by +2.74% when stretched, so d ln m/d ln V is 1.36.", "The remaining notes are on the crystal's structure and ground state.", "The ground state leaves out spin–orbit coupling, which is strong on Rh, and can change or remove the moments, and with them the order and any gap."]}, "run_times": {"this_property": ["r²SCAN relaxation in a fixed cell, 5 runs (18 atoms, 512 k-points, spin-polarised): from 36 s (3 steps) to 66 s (5 steps) on 16 vCPUs (AMD EPYC), summing to 3.9 min."]}}